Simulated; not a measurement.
{"formula": "CaIn2CrF6", "space_group": "Pmmn", "property": "electronic permittivity and Born charges", "method": {"name": "HSE06 perturbation theory, with the ions held, on the structure from r²SCAN+U (U = 1 eV on Cr), in its magnetic order and averaged over that order's domains", "program": "dft", "known_error": "In our tests of HSE06 on 15 magnetic insulators, beside four in which it gave no value or didn't finish, the electronic permittivity was typically 6% from the measured one, and no crystal's mean error was much over 10%, except in two compounds of Eu, whose values were 20 and 51% too high."}, "notes": ["The indices and the reflectance, at normal incidence, hold well below the gap and above the vibrations, and the polarisability is by Clausius and Mossotti's relation. A single permittivity is a mean over directions, and the single index and the reflectance follow from the mean electronic permittivity. The principal indices are listed lowest first, and the birefringence is their spread.", "Tensors have x along a and y in the plane of a and b, and a Born tensor is that of the atom at its site's listed position, with a row for each direction of the field. An element's sites are numbered in the structure's order.", "The remaining notes are on the crystal's structure and ground state.", "In our tests on five chlorides and bromides, the gap in r²SCAN with a U was up to 1.5 eV too narrow. We have tested no fluoride, whose gap may be several eV too narrow.", "r²SCAN+U can choose the wrong magnetic order, or give one to a crystal that really has none."], "caution": "Some of these results are doubtful; see the notes after them.", "structure": {"origin_choice": 2, "cell": {"a": 5.843, "b": 9.351, "c": 6.121}, "sites": [["Ca", "2a", 0.25, 0.25, 0.2471], ["In", "4e", 0.25, 0.0211, 0.7175], ["Cr", "2b", 0.25, 0.75, 0.2397], ["F", "4e", 0.25, 0.0153, 0.3362], ["F", "4f", 0.5007, 0.25, 0.5365], ["F", "4f", 0.5104, 0.25, 0.9848]], "relaxed_in": "r²SCAN+U (U = 1 eV on Cr)", "starting_structure": "a calculated one from the Alexandria database"}, "values": {"electronic_permittivity": 3.14, "refractive_index": 1.77, "principal_refractive_indices": [1.752, 1.771, 1.789], "birefringence": 0.037, "reflectance_below_the_gap": 0.077, "electronic_polarisability_Å3_per_formula_unit": 16.6, "electronic_permittivity_tensor": [[3.2, 0, 0], [0, 3.07, 0], [0, 0, 3.14]], "born_charges_e": [{"site": "Ca", "mean": 2.65, "tensor": [[2.45, 0, 0], [0, 2.62, 0], [0, 0, 2.86]]}, {"site": "In", "mean": 1.82, "tensor": [[1.78, 0, 0], [0, 1.62, 0], [0, -0.03, 2.07]]}, {"site": "Cr", "mean": 2.23, "tensor": [[2.64, 0, 0], [0, 1.81, 0], [0, 0, 2.25]]}, {"site": "F1", "mean": -1.53, "tensor": [[-1.51, 0, 0], [0, -1.22, -0.09], [0, 0.02, -1.87]]}, {"site": "F2", "mean": -1.38, "tensor": [[-1.43, 0, -0.17], [0, -1.42, 0], [-0.17, 0, -1.29]]}, {"site": "F3", "mean": -1.35, "tensor": [[-1.39, 0, 0.24], [0, -1.19, 0], [0.24, 0, -1.46]]}]}, "ground_state": {"method": "r²SCAN+U", "program": "dft", "energy_above_hull_meV_per_atom": 123, "magnetic_order": "antiferromagnetic"}, "notes_on_the_results": {"notes": ["Those differ slightly, which adds to the error of any difference between the runs, and can by itself fail a check.", "The field's k-mesh was a little too coarse. So HSE06's response is corrected by half of the change that PBEsol+U shows from that mesh to a converged one, since HSE06's electronic permittivity changed by about that share in our tests. Uncorrected, the mean electronic permittivity is 3.12.", "The structure's stability wasn't tested in HSE06. In r²SCAN+U a vibration at Γ is imaginary, at 79i cm⁻¹."]}, "run_times": {"this_property": ["HSE06 single point (40 atoms, 8 k-points, spin-polarised): 17 min on 16 vCPUs (Intel Xeon).", "HSE06 DFPT permittivity and Born charges with their ground state (40 atoms, 8 k-points, spin-polarised): 68 min on 32 vCPUs (Intel Xeon).", "PBEsol+U single point, 3 runs (40 atoms, spin-polarised): from 18 s (16 k-points) to 35 s (60 k-points) on 16 vCPUs (Intel Xeon), summing to 76 s.", "PBEsol+U search for the lowest filling of the orbitals (40 atoms, 4 k-points, spin-polarised, light settings): 29 s on 4 vCPUs (Intel Xeon).", "PBEsol+U single point with band energies, 3 runs (40 atoms, 60 k-points, spin-polarised): from 38 s (bands at 10 k-points) to 96 s (bands at 54 k-points) on 16 vCPUs (Intel Xeon), summing to 3.8 min.", "PBEsol+U DFPT permittivity and Born charges with their ground state (40 atoms, 8 k-points, spin-polarised): 8.9 min on 16 vCPUs (Intel Xeon).", "PBEsol+U DFPT permittivity and Born charges with their ground state (40 atoms, 32 k-points, further k-points of its own for the field's response, spin-polarised): 5.5 min on 16 vCPUs (Intel Xeon).", "Together these used 46 vCPU-hours."]}}